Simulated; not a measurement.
{"formula": "Ba4Ru3O10", "space_group": "Cmce", "property": "relaxed structure and ground state", "method": {"name": "r²SCAN+rVV10", "program": "dft", "in_general": "The crystal is relaxed with density functional theory in a plane-wave PAW code, using r²SCAN+rVV10, with spin. That is r²SCAN, a meta-GGA functional, with the nonlocal rVV10 term for dispersion forces. DFT starts from a learned potential's guess (PET-MAD or PET-OMat) where that lies near the starting structure, and from the starting structure too where the guess goes far. A few collinear magnetic orders are tried wherever a moment survives, and the relaxation keeps the starting symmetry unless such an order lowers it. All this is at 0 K, for perfectly ordered crystals, without zero-point energy, spin–orbit coupling or a Hubbard U."}, "values": {"volume_Å3_per_atom": 14.57, "density_g_per_cm3": 6.79, "formation_energy_eV_per_atom": -2.225, "cohesive_energy_eV_per_atom": 5.61, "band_gap_eV": 0.43, "least_direct_gap_eV": 0.46, "magnetic_order": "antiferromagnetic", "net_spin_moment_μB_per_formula_unit": 0.0, "largest_atomic_spin_moment_μB": 1.06}, "structure": {"cell": {"a": 5.752, "b": 13.224, "c": 13.025}, "sites": [["Ba", "8f", 0, 0.0351, 0.3623], ["Ba", "8f", 0, 0.2379, 0.1117], ["Ru", "4a", 0, 0, 0], ["Ru", "8f", 0, 0.1244, 0.8511], ["O", "8e", 0.25, 0.3772, 0.25], ["O", "8f", 0, 0.0337, 0.1539], ["O", "8f", 0, 0.2312, 0.3535], ["O", "16g", 0.2305, 0.112, 0.9645]], "relaxed_in": "r²SCAN+rVV10", "starting_structure": "a calculated one from the Materials Project", "before_relaxation": {"space_group": "Cmce", "cell": {"a": 5.823, "b": 13.325, "c": 13.107}, "sites": [["Ba", "8f", 0, 0.0352, 0.3616], ["Ba", "8f", 0, 0.2403, 0.1118], ["Ru", "4a", 0, 0, 0], ["Ru", "8f", 0, 0.1233, 0.8515], ["O", "8e", 0.25, 0.3796, 0.25], ["O", "8f", 0, 0.034, 0.1518], ["O", "8f", 0, 0.2334, 0.353], ["O", "16g", 0.2308, 0.1099, 0.9651]]}}, "notes_on_the_results": {"notes": ["Relaxed Ba₄Ru₃O₁₀: space group Cmce, 34 atoms in the primitive cell, 14.57 Å³ per atom, 6.79 g/cm³", "Neighbours: Ba1 has 10 O at 2.60 to 2.93 Å. Ba2 has 10 O at 2.71 to 3.15 Å [1 more O at 3.39 Å]. Ru1 has 6 O (4 at 2.04 and 2 at 2.05 Å) and 2 Ru at 2.54 Å [RuO₆ octahedron, angles 81 to 99°]. Ru2 has 6 O at 1.91 to 2.09 Å and 1 Ru at 2.54 Å [RuO₆ octahedron, angles 83 to 95°]. O1 has 2 Ru at 1.95 Å (179° apart) and 4 Ba (2 at 2.93 and 2 at 2.95 Å). O2 and O4 have 2 Ru at 1.99 to 2.09 Å (76 to 78° apart) and 4 Ba at 2.71 to 2.92 Å. O3 has 1 Ru at 1.91 Å and 4 Ba (1 at 2.60, 2 at 2.91 and 1 at 3.15 Å). The shortest Ba–Ru distance is 3.42 Å and Ba–Ba 3.71 Å.", "Formation energy: −2.225 eV per atom, from bcc Ba (space group Im-3m), hcp Ru (space group P6_3/mmc) and O₂ molecules.", "Magnetism: antiferromagnetic, with no net moment. Spins are opposed in all of the Ru2–Ru2 pairs at 3.90 Å and in all at 5.09 Å. The spins form alternating (001) layers, 2.6 to 3.9 Å apart. The pairs that O bridges at over 140° are Ru–O–Ru at 3.90 Å (179°), all opposed. The moments within atomic spheres, whose radii are about 0.4 of each atom's shortest bond and so grow with it, are Ru2 ±1.06, O2 ±0.05, O3 ±0.15, O4 ±0.07 μB.", "This is the lowest state found from 13 collinear starts. On the structure relaxed from parallel spins, rougher runs with fewer k-points give the states these energies in meV per magnetic atom, by the share of Ru2–Ru2 pairs that are opposed: this order (all at 3.92 Å, all at 5.06 Å and all at 5.84 Å), −14.0; none at 3.92 Å, all at 5.06 Å and all at 5.84 Å, −11.7; none at 3.92 Å, all at 5.06 Å and none at 5.84 Å, −10.0; none at 3.92 Å, none at 5.06 Å and all at 5.84 Å, −1.0; parallel, 0. With each relaxed and with the full k-points, this state lies 25 meV per magnetic atom below parallel spins. The list leaves out further states, from +24 up. In the list, the state at 0 is a metal. The atoms that count as magnetic here are 2/3 of the Ru.", "Band gap (r²SCAN+rVV10): 0.43 eV, indirect, from the zone-boundary point k = (0, 1, 0) to a point near k = (0.4, 0, 0). The least direct gap is 0.46 eV, at a point near k = (0.43, 0, 0). Here k is in the reciprocal axes of the conventional cell."]}, "run_times": {"this_calculation": ["The learned potential PET-MAD, first guess at the structure, which DFT may not use (34 atoms): 12 s on 4 vCPUs (AMD EPYC).", "r²SCAN+rVV10 single point, 17 runs: from 7 s (34 atoms, 48 k-points, light settings) to 99 s (68 atoms, 24 k-points, spin-polarised, light settings) on 16 vCPUs, summing to 11 min.", "r²SCAN+rVV10 relaxation, 3 runs (34 atoms): from 40 s (48 k-points, spin-polarised, 6 steps) to 2.5 min (80 k-points, 9 steps) on 16 vCPUs (AMD EPYC), summing to 4.7 min.", "r²SCAN+rVV10 single point with band energies, 2 runs (34 atoms, 80 k-points, spin-polarised): 75 s (bands at 17 k-points) and 85 s (bands at 72 k-points) on 16 vCPUs (AMD EPYC).", "Together these used 5.0 vCPU-hours."]}}